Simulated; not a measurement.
{"formula": "RbAg2VS4", "space_group": "Ama2", "property": "relaxed structure and formation energy", "method": {"name": "r²SCAN+rVV10", "program": "dft"}, "notes": ["A learned potential took the relaxation's first steps, and DFT finished it. No distortion of lower symmetry was looked for, except any that an order of spins or orbitals brings, so the crystal may be unstable against one.", "The hull is built from a list of measured and predicted phases of these elements, in the same method. Most of those were relaxed by a learned potential and then loosely by DFT, which in a few left the potential's cell as it was.", "In our tests the cohesive energies of 22 transition metals missed by 0.4 eV per atom on average, and a compound carries its elements' errors in proportion.", "A label such as Ag1 counts that element's sites, in the structure's order.", "The formation energy is relative to bcc Rb, fcc Ag, bcc V and orthorhombic S₈.", "Our list of phases has no other structure of this formula, so none was compared.", "r²SCAN+rVV10 puts Cu's and Ag's filled d levels too high, so such a compound's gap is typically 0.6 to 1.1 eV too narrow, and can close."], "structure": {"cell": {"a": 7.495, "b": 18.667, "c": 5.805}, "sites": [["Rb", "4b", 0.25, 0.1765, 0], ["Ag", "4a", 0, 0, 0.3367], ["Ag", "4b", 0.25, 0.3827, 0.2524], ["V", "4b", 0.25, 0.3822, 0.752], ["S", "4b", 0.25, 0.2867, 0.5465], ["S", "4b", 0.25, 0.4813, 0.5405], ["S", "8c", 0.0055, 0.3744, 0.9632]], "relaxed_in": "r²SCAN+rVV10", "before_relaxation": {"source": "a calculated one from the Open Quantum Materials Database", "space_group": "Ama2", "cell": {"a": 8.006, "b": 18.838, "c": 5.87}, "sites": [["Rb", "4b", 0.25, 0.1812, 0], ["Ag", "4a", 0, 0, 0.2785], ["Ag", "4b", 0.25, 0.3847, 0.2306], ["V", "4b", 0.25, 0.3859, 0.7306], ["S", "4b", 0.25, 0.2902, 0.5284], ["S", "4b", 0.25, 0.4845, 0.5163], ["S", "8c", 0.0199, 0.3776, 0.9395]]}}, "values": {"formation_energy_eV_per_atom": -0.785, "energy_above_hull_meV_per_atom": 13, "cohesive_energy_eV_per_atom": 3.84, "band_gap_eV": 1.1, "gap_is_direct": false, "least_direct_gap_eV": 1.22, "density_g_per_cm3": 3.93, "volume_Å3_per_atom": 25.38, "magnetic_order": "none", "dimensions_of_bonding": 3, "is_polar": true, "nearest_neighbours_Å": {"V–S": 2.14, "Ag–S": 2.46, "Rb–S": 3.34}, "neighbours": {"Rb": "11 S at 3.34 to 4.13 Å, 3 V (1 at 4.10 and 2 at 4.17 Å) and 5 Ag (1 at 4.12, 2 at 4.16 and 2 at 4.26 Å) [2 more S at 4.77 Å]", "Ag1": "4 S (2 at 2.46 and 2 at 2.57 Å) and 2 V at 2.93 Å [AgS₄, with angles of 93, 96, 110 and 145°]", "Ag2": "4 S (1 at 2.47 and 3 at 2.49 Å) and 2 V at 2.90 Å [AgS₄ tetrahedron, angles 94 to 120°]", "V": "4 S (1 at 2.14, 2 at 2.21 and 1 at 2.22 Å) and 4 Ag (2 at 2.90 and 2 at 2.93 Å) [VS₄ tetrahedron, angles 105 to 113°]", "S1": "1 V at 2.14 Å, 1 Ag at 2.47 Å (V–S–Ag 77°) and 4 Rb (1 at 3.34, 1 at 3.78 and 2 at 3.82 Å)", "S2": "1 V at 2.22 Å, 3 Ag (1 at 2.49 and 2 at 2.57 Å) and 1 Rb at 3.65 Å", "S3": "1 V at 2.21 Å, 2 Ag at 2.46 and 2.49 Å and 3 Rb (1 at 3.44, 1 at 3.78 and 1 at 4.13 Å)"}, "shortest_distances_of_other_pairs_Å": {"Ag–Ag": 3.75}, "lowest_mixture_of_other_formulas": [{"formula": "Ag3VS4", "space_group": "Pmn2_1", "share_of_atoms": 0.5, "formation_energy_eV_per_atom": -0.471, "structure_is_from": "our own calculations"}, {"formula": "Rb2AgVS4", "space_group": "Fddd", "share_of_atoms": 0.5, "formation_energy_eV_per_atom": -1.124, "structure_is_from": "the Materials Project"}], "energy_above_that_mixture_meV_per_atom": 13}, "notes_on_the_results": {"notes": ["Through its 4 S, Ag1 shares edges with 2 V, and corners with 6 Ag (Ag–S–Ag 94 to 123°). Through its 4 S, Ag2 shares edges with 2 V, and corners with 4 Ag (Ag–S–Ag 99 to 123°). Through its 4 S, V shares edges with 4 Ag. That count leaves out Rb.", "No moments survive from a start with parallel spins.", "The band gap is indirect, from a point near k = (0.24, 0.5, 0.5) to Γ. The least direct gap lies at a point near k = (0.06, 0.08, 0.47). Here k is in the reciprocal axes of the conventional cell."], "on_the_method": {"known_error": "On compounds with a large volume per atom in our tests, it missed measured formation enthalpies by 0.06 eV per atom and volumes by 1.7% on average. Its competing phases and elements may have used any of our builds. Put on one zero, their energies agreed within 0.13 meV per atom in nine of ten, but about one magnetic run in fifty ended in another state."}}, "run_times": {"relaxation_and_ground_state": ["The learned potential PET-OMat, first guess at the structure, which DFT may not use (16 atoms): 10 s on 4 vCPUs (AMD EPYC).", "r²SCAN+rVV10 single point (16 atoms, 24 k-points, spin-polarised): 53 s on 4 vCPUs (Intel Xeon).", "r²SCAN+rVV10 single point (16 atoms, 120 k-points): 18 s on 16 vCPUs (Intel Xeon).", "r²SCAN+rVV10 relaxation, 2 runs (16 atoms, 24 k-points): 8 s (2 steps) and 21 s (8 steps) on 16 vCPUs (Intel Xeon).", "r²SCAN+rVV10 single point with band energies, 2 runs (16 atoms, 24 k-points): 17 s (bands at 29 k-points) and 21 s (bands at 50 k-points) on 16 vCPUs (Intel Xeon).", "r²SCAN+rVV10 single point with band energies (16 atoms, 24 k-points, bands at 9 k-points): 18 s on 4 vCPUs (Intel Xeon).", "Together these used 28 vCPU-minutes."]}}